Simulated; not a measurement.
{"formula": "Li4Mg2HgTl", "space_group": "P-4m2", "property": "Bader charges", "method": {"name": "r²SCAN, with Bader's analysis of the density", "program": "our DFT code", "known_error": "In our tests on over 100 crystals, our DFT code's and VASP's mean charges of an element differed by 0.01 e in the median, and by about 0.3 e at most, in perchlorates, where our DFT code's match a calculation with all the electrons."}, "notes": ["A Bader charge is not an oxidation state: in a salt it's usually smaller, and in an alloy it also counts how the atoms share the space.", "Our own script averages the atoms' charges, and gives any maximum of the density on a bond between two like atoms of a non-metal or metalloid to those atoms.", "Electrons between the atoms, as in an electride, count as an atom's unless the density has a maximum there.", "The values leave out spin–orbit coupling."], "values": {"mean_charges_e": {"Li": 0.85, "Mg": 1.22, "Hg": -2.95, "Tl": -2.88}, "mean_basin_volumes_Å3": {"Li": 4.1, "Mg": 10.7, "Hg": 55.7, "Tl": 58.0}}, "structure": {"cell": {"a": 4.767, "c": 6.656}, "sites": [["Li", "1a", 0, 0, 0], ["Li", "1c", 0.5, 0.5, 0.5], ["Li", "2g", 0, 0.5, 0.2455], ["Mg", "2g", 0, 0.5, 0.7577], ["Hg", "1b", 0.5, 0.5, 0], ["Tl", "1d", 0, 0, 0.5]], "relaxed_in": "r²SCAN", "starting_structure": "a calculated one from the Open Quantum Materials Database"}, "ground_state": {"method": "r²SCAN", "program": "our DFT code", "energy_above_hull_meV_per_atom": 6, "magnetic_order": "none"}, "run_times": {"this_property": ["Our DFT code, r²SCAN single point with Bader charges (8 atoms, 576 k-points): 32 s on 4 vCPUs (Intel Xeon)."]}}